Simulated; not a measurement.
{"formula": "YRhPt", "space_group": "Imma", "property": "relaxed structure and formation energy", "method": {"name": "r²SCAN", "program": "dft", "known_error": "On alloys and other crystals with few anions or none in our tests, it missed measured formation enthalpies by 0.05 eV per atom and volumes by 1.5% on average. Its competing phases and elements may have used any of our builds. Put on one zero, their energies agreed within 0.13 meV per atom in nine of ten, but about one magnetic run in fifty ended in another state."}, "notes": ["A learned potential took the relaxation's first steps, and DFT finished it. No distortion of lower symmetry was looked for, except any that an order of spins or orbitals brings, so the crystal may be unstable against one.", "The values with spin–orbit coupling rest on a further run, with no atom moved. All the others leave it out.", "The hull is built from a list of measured and predicted phases of these elements, in the same method. Most of those were relaxed by a learned potential and then loosely by DFT, which in a few left the potential's cell as it was.", "In our tests the cohesive energies of 22 transition metals missed by 0.4 eV per atom on average, and a compound carries its elements' errors in proportion.", "The states at the Fermi level are averaged over about 0.1 eV.", "The formation energy is relative to hcp Y (ferromagnetic in r²SCAN, unlike the real metal; the moments lower that metal by about 40 meV per Y atom), fcc Rh and fcc Pt.", "Our list of phases has no other structure of this formula, so none was compared."], "structure": {"cell": {"a": 5.341, "b": 5.358, "c": 7.581}, "sites": [["Y", "4e", 0, 0.25, 0.6241], ["Rh", "4c", 0.25, 0.25, 0.25], ["Pt", "4a", 0, 0, 0]], "relaxed_in": "r²SCAN", "before_relaxation": {"source": "a calculated one from the Open Quantum Materials Database", "space_group": "Imma", "cell": {"a": 5.366, "b": 5.38, "c": 7.615}, "sites": [["Y", "4e", 0, 0.25, 0.6244], ["Rh", "4c", 0.25, 0.25, 0.25], ["Pt", "4a", 0, 0, 0]]}}, "values": {"formation_energy_eV_per_atom": -0.987, "energy_above_hull_meV_per_atom": 11, "cohesive_energy_eV_per_atom": 6.07, "band_gap_eV": 0.0, "states_at_fermi_level_per_eV_per_atom": 0.77, "unenhanced_sommerfeld_coefficient_mJ_per_K2_per_mol_of_atoms": 1.82, "density_g_per_cm3": 11.84, "volume_Å3_per_atom": 18.08, "magnetic_order": "none", "formation_energy_with_spin_orbit_eV_per_atom": -0.985, "band_gap_with_spin_orbit_eV": 0.0, "states_at_fermi_level_with_spin_orbit_per_eV_per_atom": 0.75, "dimensions_of_bonding": 3, "is_polar": false, "nearest_neighbours_Å": {"Rh–Rh": 2.67, "Rh–Pt": 2.68, "Y–Pt": 3.13}, "neighbours": {"Y": "6 Pt (4 at 3.13 and 2 at 3.15 Å), 6 Rh (2 at 3.13 and 4 at 3.14 Å) and 4 Y (2 at 3.27 and 2 at 3.28 Å)", "Rh": "2 Rh at 2.67 Å, 4 Pt at 2.68 Å and 6 Y (2 at 3.13 and 4 at 3.14 Å) [icosahedron]", "Pt": "4 Rh at 2.68 Å, 2 Pt at 2.68 Å and 6 Y (4 at 3.13 and 2 at 3.15 Å) [icosahedron]"}, "lowest_mixture_of_other_formulas": [{"formula": "Y2Rh3Pt", "space_group": "R-3m", "share_of_atoms": 0.667, "formation_energy_eV_per_atom": -0.89, "structure_is_from": "Alexandria"}, {"formula": "YPt2", "space_group": "Cmcm", "share_of_atoms": 0.333, "formation_energy_eV_per_atom": -1.216, "structure_is_from": "our own calculations"}], "energy_above_that_mixture_meV_per_atom": 11}, "notes_on_the_results": {"notes": ["The YPt₂ in the mixture lies 45 meV per atom below a measured form, which is in space group Fd-3m (COD 2310882).", "The relaxed crystal is itself among the listed phases, one built by analogy with a form of CeRhPt.", "No lower state came from starting with parallel or opposed spins."]}, "run_times": {"relaxation_and_ground_state": ["The learned potential PET-MAD, first guess at the structure, which DFT may not use (6 atoms): 14 s on 4 vCPUs (AMD EPYC).", "r²SCAN single point, 15 runs: from 7 s (6 atoms, 72 k-points, spin-polarised) to 32 s (12 atoms, 150 k-points, spin-polarised, light settings) on 4 vCPUs (AMD EPYC), summing to 3.5 min.", "r²SCAN single point, 3 runs (spin-polarised, light settings): from 9 s (12 atoms, 160 k-points) to 15 s (12 atoms, 192 k-points) on 16 vCPUs (AMD EPYC), summing to 35 s.", "r²SCAN relaxation (6 atoms, 7×7×7 k-mesh, 4 steps): 13 s on 4 vCPUs (AMD EPYC).", "r²SCAN single point with band energies (6 atoms, 432 k-points, bands at 280 k-points): 18 s on 4 vCPUs (AMD EPYC).", "r²SCAN single point with density of states (6 atoms, 6×6×6 k-mesh, 12×12×12 k-mesh for the density of states): 13 s on 4 vCPUs (AMD EPYC).", "r²SCAN+SOC single point with density of states (6 atoms, 6×6×6 k-mesh, 12×12×12 k-mesh for the density of states): 20 s on 16 vCPUs (AMD EPYC).", "Together these used 33 vCPU-minutes."]}}